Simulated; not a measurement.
{"formula": "La2ScRh4Si3", "space_group": "P-4m2", "property": "orbital make-up of the electronic states", "method": {"name": "r²SCAN, with Löwdin's projections of the states", "program": "our DFT code", "known_error": "In our tests on 61 crystals, our DFT code and VASP agreed within 0.05 eV on a centre and 1 point on a share nine times in ten, but another choice of orbitals often changes a share by 10 to 60% of itself, and typically moves a centre by 0.1 eV, or by 0.3 for an early metal's d and 0.7 for a metal's p."}, "notes": ["Our DFT code projects the states on free atoms' orbitals, made orthogonal by Löwdin's method, and our own script averages over energy, so counts and shares are approximate.", "A shell's centre is the mean energy of the middle 80% of its filled states, over all its element's atoms, and its marks are the means around their 10% and 90% points. Its count includes its share of the bonds, so a formally empty shell has one too.", "Energies are from the Fermi level, and states are counted down to −12 eV, or −17 for La 5d, Sc 3d and Si 3p. A shell may have gaps between its marks, so its centre is a mean and needn't be a level. Weight in a distant band can pull a mark far out, and the centre too.", "Densities of states are of both spins, and are converged to about 5%, except beside narrow peaks and in dips. Those at the Fermi level are averaged over about 0.1 eV, so beside a steep edge they take in its tail.", "The rest of the states lies in shells that aren't named, such as most elements' outer s, or in no orbital, as between the atoms. Most metals' empty p shells aren't projected on, so their neighbours' counts and shares take in part of that weight.", "The d shells of La and Sc are wide enough to take in part of the neighbours' states, so their weight in the filled states and at the Fermi level can be too high.", "The f shell of La is empty in the free atom, so its count is mixed in from other states, and its weight in the filled states and at the Fermi level depends much on the projection."], "structure": {"cell": {"a": 4.151, "c": 10.634}, "sites": [["La", "2g", 0, 0.5, 0.2582], ["Sc", "1a", 0, 0, 0], ["Rh", "1c", 0.5, 0.5, 0.5], ["Rh", "1d", 0, 0, 0.5], ["Rh", "2g", 0, 0.5, 0.8517], ["Si", "1b", 0.5, 0.5, 0], ["Si", "2g", 0, 0.5, 0.6181]], "relaxed_in": "r²SCAN", "starting_structure": "a calculated one from the Alexandria database"}, "values": {"filled_shells": {"La 5d": {"electrons_per_atom": 2.1, "centre_eV": -2.64, "lower_mark_eV": -6.9, "upper_mark_eV": -0.3}, "La 4f": {"electrons_per_atom": 0.2, "centre_eV": -2.07, "lower_mark_eV": -4.6, "upper_mark_eV": -0.2}, "Sc 3d": {"electrons_per_atom": 1.8, "centre_eV": -2.39, "lower_mark_eV": -5.3, "upper_mark_eV": -0.3}, "Rh 4d": {"electrons_per_atom": 8.4, "centre_eV": -2.96, "lower_mark_eV": -4.7, "upper_mark_eV": -1.5}, "Si 3p": {"electrons_per_atom": 2.8, "centre_eV": -3.38, "lower_mark_eV": -5.2, "upper_mark_eV": -0.6}}, "states_at_the_fermi_level_per_eV_per_atom": 0.52, "mean_states_per_eV_per_atom_in_ranges_from_the_fermi_level": {"−1.5 to 0 eV": 0.5, "−0.3 to 0 eV": 0.66, "0 to 0.3 eV": 0.47, "0 to 1.5 eV": 0.61}, "shares_at_the_fermi_level_percent": {"Rh 4d": 26, "La 5d": 25, "Si 3p": 22, "Sc 3d": 12, "La 4f": 3, "the rest": 12}, "states_at_the_fermi_level_per_eV_per_atom_of_its_element": {"La 5d": 0.65, "La 4f": 0.081, "Sc 3d": 0.6, "Rh 4d": 0.34, "Si 3p": 0.38}}, "ground_state": {"method": "r²SCAN", "program": "our DFT code", "energy_above_hull_meV_per_atom": 17, "magnetic_order": "none"}, "notes_on_the_results": {"notes": ["Within 1.5 eV of the Fermi level the density of states, per eV and atom and averaged over about 0.1 eV, is highest (0.92) at +0.70 eV. It stays above half of that from +0.38 to +1.28 eV. Within 1.5 eV of the Fermi level it is lowest (0.27) at +1.45 eV."]}, "run_times": {"this_property": ["Our DFT code, r²SCAN single point with density of states (10 atoms, 324 k-points, 1,792-point k-mesh for the density of states): 29 s on 16 vCPUs (AMD EPYC)."]}}